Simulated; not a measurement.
{"material": "amorphous SiO₂/largely crystalline HfO₂ with an oxide layer of Bi, at 10.9×10¹⁴ cations/cm²", "family": "thinner and thicker dipole layers between amorphous silica and largely crystalline hafnia", "design": {"dopant": "Bi", "codopant": null, "share": 50, "cations": 12}, "added_cations_1e14_per_cm2": {"Bi": 10.88}, "method": "Learned potentials made this structure. NEP89 quenched the two films, and PET-MAD relaxed them, and then, with every mass set to 25 u, melted the middle of the stack at 5000 K, held it at 3200 K for 4.5 ps, cooled it to 1400 K in 9 ps and then to 100 K, and relaxed it. r²SCAN at 500 eV (PAW, Γ point, dipole correction) then relaxed it for up to 12 steps, towards 0.12 eV/Å. Atoms tagged 0 stayed where the potentials put them, and those tagged 2 moved as one body. The undoped stacks' and crystalline oxides' values were calculated beforehand in the DFT code, with the same PAW files. A threshold shift is the vacuum step of a blank, which is the same stack with a layer of HfO₂, less this stack's. The blank's layer has as many cations as this one. What HSE06 adds to the blank is taken from a blank with eight. No cell was tested for whether bonds still join the silica to the hafnia.", "check_against_measurements": "At this dose the method failed its check. With La, Al and Y, mean shifts from the blank were 0.37 V off, where predicting no shift gives 0.29, though the three came out in the measured order. From the stack with no layer, which wasn't the check's zero, they were 0.20 V off. The measured values were interpolated or scaled from other doses, and the other elements and quantities are unchecked at this one. No measured shift was compared for Bi.", "limits": "There is no silicon channel, gate metal or fixed charge, and the layer was put at the interface by hand. The potentials have no explicit long-range electrostatics. PET-MAD's energies favour large dipoles more than r²SCAN's do, so it probably exaggerates differences between layers. The slab's free faces can set its gap. The melt's height is fixed by an assumed volume for each oxide, which the added thickness mostly repeats.", "note": "This is one small glass. Its step scatters from glass to glass by 0.6 to 1.2 V, depending on the layer, so only the mean of many is a prediction. A state's shares are as the DFT code divides it among the atoms, and another division would give other shares.", "zero_of_the_shifts": "The blank only adds HfO₂ to HfO₂, which should shift nothing, yet its vacuum step lies 0.41 ± 0.05 V from that of the stack with no layer, for an unknown cause. So the zero of these shifts is unsure by about that much, and those from the blank were mostly more negative than the measured ones.", "threshold_shift_of_all_cells_V": {"mean": -0.987, "standard_error": 0.062, "cells": 127, "mean_from_the_stack_with_no_layer": -0.577}, "r2SCAN": {"vacuum_step_hafnia_less_silica_eV": -0.395, "slab_gap_eV": 2.586, "highest_filled_state_shares": {"O": 0.79, "Si": 0.0, "Hf": 0.03, "Bi": 0.19}, "lowest_empty_state_shares": {"O": 0.44, "Si": 0.02, "Hf": 0.02, "Bi": 0.53}, "threshold_shift_V": -1.475, "largest_force_left_eV_per_angstrom": 0.108, "dopants": {"Bi": {"effective_coordination_number": 3.59, "oxygen_bond_angstrom": 2.195, "share_of_its_oxygens_on_Si": 0.4, "share_of_its_oxygens_on_Hf": 0.4}}, "Si_O_Si_bridges": 42, "oxygens_on_one_Si": 12, "O_O_bonds": 0}, "structure_from_the_learned_potentials": {"cell_angstrom": [10.5, 10.5, 31.0], "elements": "O Si Si O Si Si O O O O O O O O Si Si O Si O O Si O Si O O O O O O O O O Si Si Si Si O Si O O O O O O O O O Si Si Si O O Si O Si Si Si O O Si O Si O O O O O O O O Si O O O O Hf O Hf Hf O O Hf O O Hf O O O O O O O O O Hf O O O O Hf Hf O Hf Hf Hf O O Hf O Hf O O Hf Hf Hf O Hf O Hf Hf O Hf O O O O O O O O O O O O Hf O O Hf O O Hf Hf O O O Bi Bi Bi O O Bi Bi O O O O Bi O Bi Bi Bi O O O Bi O O Bi O Bi O O O O", "tags": "001111010100100111101010100001111000001110011111100001000101111000001001212112212111211222221112121212211222212222211212111111122121111222211212111111111111111111111111111111", "positions_angstrom": [[3.792, 8.636, 7.616], [7.759, 6.128, 5.883], [9.808, 1.248, 9.472], [4.965, 10.269, 12.73], [0.092, 8.714, 8.921], [2.296, 9.377, 10.884], [2.529, 9.743, 5.687], [4.093, 5.412, 9.85], [0.84, 8.974, 7.49], [9.647, 7.385, 8.933], [9.82, 1.981, 8.019], [0.315, 0.647, 5.999], [1.146, 8.517, 10.13], [5.934, 2.507, 5.593], [5.158, 8.145, 8.357], [5.604, 1.035, 12.01], [8.587, 1.363, 10.562], [3.25, 0.921, 8.994], [4.733, 2.356, 12.502], [5.305, 6.587, 7.975], [1.775, 1.748, 11.225], [7.894, 6.068, 7.494], [5.099, 6.457, 10.68], [7.062, 10.428, 5.547], [6.551, 3.226, 9.514], [6.581, 5.103, 5.435], [7.075, 1.338, 7.745], [5.059, 8.904, 5.31], [7.426, 7.683, 5.474], [5.147, 7.971, 9.99], [3.036, 8.397, 11.866], [5.893, 0.927, 10.42], [7.35, 4.384, 10.315], [0.003, 4.905, 6.022], [1.467, 10.311, 6.772], [2.9, 5.617, 5.816], [6.392, 8.9, 7.615], [5.436, 4.038, 5.9], [3.388, 2.015, 14.809], [4.787, 6.477, 12.261], [9.183, 10.095, 12.595], [0.161, 3.307, 5.869], [8.515, 2.015, 5.696], [6.556, 5.778, 10.45], [1.718, 0.191, 11.689], [0.439, 2.04, 10.367], [2.954, 2.025, 10.146], [8.677, 1.065, 12.191], [6.078, 1.737, 8.998], [7.073, 1.446, 6.126], [10.377, 5.223, 7.621], [4.625, 1.343, 8.324], [3.629, 8.592, 5.98], [8.786, 4.834, 9.654], [6.535, 8.962, 5.976], [9.963, 1.967, 6.399], [4.356, 5.309, 8.24], [2.069, 2.7, 12.508], [9.2, 5.596, 5.301], [3.437, 2.868, 13.432], [3.297, 10.008, 9.774], [8.41, 6.218, 14.865], [9.885, 10.149, 9.229], [1.372, 5.433, 5.348], [4.016, 4.548, 5.229], [2.956, 5.472, 7.442], [5.168, 4.098, 7.516], [2.117, 0.875, 7.846], [7.738, 3.909, 11.806], [3.246, 7.139, 5.408], [9.157, 5.873, 8.474], [7.104, 1.253, 12.711], [4.305, 7.438, 25.771], [8.289, 3.312, 17.452], [0.808, 10.252, 25.726], [5.972, 5.075, 21.569], [0.268, 6.628, 18.557], [0.807, 3.632, 24.236], [4.308, 8.884, 24.249], [8.559, 4.64, 14.33], [6.059, 5.047, 23.754], [2.509, 4.77, 21.574], [6.469, 9.86, 19.654], [7.637, 5.606, 18.46], [4.306, 3.631, 24.238], [9.95, 4.22, 19.768], [1.199, 0.737, 21.049], [6.059, 10.297, 23.764], [0.806, 4.998, 25.711], [7.805, 10.251, 25.726], [7.809, 4.999, 25.711], [2.557, 5.046, 23.755], [4.683, 5.147, 17.629], [4.996, 2.377, 18.181], [2.567, 9.816, 21.434], [7.804, 2.194, 25.767], [2.509, 3.222, 20.17], [7.804, 7.438, 25.77], [4.357, 9.136, 22.148], [6.056, 6.294, 25.341], [6.369, 4.113, 17.923], [4.305, 2.192, 25.769], [0.807, 8.886, 24.251], [0.381, 2.435, 20.318], [9.767, 2.176, 16.721], [2.558, 2.517, 23.954], [9.557, 7.771, 23.959], [7.807, 8.885, 24.25], [9.556, 10.298, 23.769], [9.589, 5.055, 21.598], [6.056, 7.771, 23.958], [2.556, 10.298, 23.767], [9.556, 6.292, 25.341], [9.555, 1.05, 25.35], [2.556, 6.293, 25.341], [0.744, 8.945, 22.133], [9.634, 10.298, 21.592], [0.807, 2.194, 25.766], [5.994, 10.2, 21.561], [6.056, 1.046, 25.348], [6.745, 6.403, 14.912], [0.386, 7.634, 20.253], [5.9, 3.56, 15.863], [3.907, 7.916, 14.512], [0.701, 3.656, 22.095], [2.764, 8.976, 16.971], [2.743, 1.101, 17.478], [9.556, 2.519, 23.956], [4.311, 10.25, 25.723], [9.078, 6.794, 20.875], [4.308, 4.997, 25.711], [7.776, 4.264, 22.065], [8.385, 1.044, 15.696], [9.731, 9.262, 19.896], [9.603, 5.156, 17.844], [9.558, 5.046, 23.754], [6.055, 2.518, 23.955], [7.805, 3.633, 24.237], [2.557, 7.772, 23.959], [4.313, 3.802, 22.104], [4.473, 2.424, 20.234], [2.557, 1.048, 25.349], [5.78, 1.603, 21.447], [0.807, 7.438, 25.77], [3.803, 5.855, 20.55], [2.647, 9.924, 15.096], [9.704, 9.199, 14.492], [5.954, 4.618, 13.982], [5.913, 3.926, 19.924], [2.233, 8.543, 19.954], [4.853, 9.98, 18.195], [1.213, 10.209, 18.005], [1.01, 6.122, 21.479], [7.823, 9.437, 22.09], [5.13, 7.894, 18.563], [9.588, 2.154, 12.988], [3.481, 6.628, 18.539], [3.866, 0.386, 20.129], [3.302, 3.005, 16.845], [6.453, 1.302, 15.142], [7.414, 7.67, 19.463], [6.352, 6.881, 21.048], [9.259, 1.639, 21.104], [5.813, 9.783, 15.58], [5.803, 8.527, 13.823], [3.686, 4.416, 13.829], [9.116, 6.383, 16.277], [9.645, 4.174, 12.612], [0.265, 3.882, 16.681], [2.655, 6.888, 13.195], [0.533, 0.311, 15.99], [0.011, 1.659, 18.465], [9.01, 7.229, 13.754], [1.204, 8.547, 14.165]]}, "structure_after_r2SCAN": {"cell_angstrom": [10.5, 10.5, 31.0], "elements": "O Si Si O Si Si O O O O O O O O Si Si O Si O O Si O Si O O O O O O O O O Si Si Si Si O Si O O O O O O O O O Si Si Si O O Si O Si Si Si O O Si O Si O O O O O O O O Si O O O O Hf O Hf Hf O O Hf O O Hf O O O O O O O O O Hf O O O O Hf Hf O Hf Hf Hf O O Hf O Hf O O Hf Hf Hf O Hf O Hf Hf O Hf O O O O O O O O O O O O Hf O O Hf O O Hf Hf O O O Bi Bi Bi O O Bi Bi O O O O Bi O Bi Bi Bi O O O Bi O O Bi O Bi O O O O", "tags": "001111010100100111101010100001111000001110011111100001000101111000001001212112212111211222221112121212211222212222211212111111122121111222211212111111111111111111111111111111", "positions_angstrom": [[3.792, 8.636, 7.616], [7.759, 6.128, 5.883], [9.781, 1.226, 9.469], [5.04, 10.218, 12.771], [0.077, 8.716, 8.918], [2.316, 9.339, 10.88], [2.529, 9.743, 5.687], [4.089, 5.387, 9.833], [0.84, 8.974, 7.49], [9.643, 7.38, 8.931], [9.82, 1.981, 8.019], [0.315, 0.647, 5.999], [1.123, 8.538, 10.128], [5.934, 2.507, 5.593], [5.158, 8.145, 8.357], [5.612, 0.992, 12.022], [8.567, 1.357, 10.558], [3.25, 0.912, 8.997], [4.701, 2.294, 12.477], [5.305, 6.587, 7.975], [1.78, 1.71, 11.229], [7.894, 6.068, 7.494], [5.12, 6.42, 10.631], [7.062, 10.428, 5.547], [6.543, 3.209, 9.501], [6.581, 5.103, 5.435], [7.075, 1.338, 7.745], [5.059, 8.904, 5.31], [7.426, 7.683, 5.474], [5.176, 7.953, 9.981], [3.067, 8.301, 11.786], [5.898, 0.896, 10.422], [7.372, 4.356, 10.284], [0.003, 4.905, 6.022], [1.467, 10.311, 6.772], [2.9, 5.617, 5.816], [6.392, 8.9, 7.615], [5.436, 4.038, 5.9], [3.325, 1.938, 14.76], [4.787, 6.368, 12.189], [9.144, 10.042, 12.524], [0.161, 3.307, 5.869], [8.515, 2.015, 5.696], [6.579, 5.752, 10.391], [1.783, 0.157, 11.716], [0.444, 1.958, 10.36], [2.946, 2.012, 10.142], [8.67, 1.039, 12.194], [6.078, 1.717, 9.008], [7.073, 1.446, 6.126], [10.377, 5.223, 7.621], [4.625, 1.343, 8.324], [3.629, 8.592, 5.98], [8.803, 4.805, 9.623], [6.535, 8.962, 5.976], [9.963, 1.967, 6.399], [4.356, 5.309, 8.24], [2.05, 2.693, 12.49], [9.2, 5.596, 5.301], [3.423, 2.83, 13.418], [3.299, 9.991, 9.758], [8.453, 6.096, 14.744], [9.828, 10.133, 9.187], [1.372, 5.433, 5.348], [4.016, 4.548, 5.229], [2.956, 5.472, 7.442], [5.168, 4.098, 7.516], [2.117, 0.875, 7.846], [7.784, 3.868, 11.755], [3.246, 7.139, 5.408], [9.157, 5.873, 8.474], [7.1, 1.273, 12.734], [4.36, 7.03, 25.428], [8.363, 2.948, 17.166], [0.862, 9.844, 25.384], [6.041, 4.687, 21.249], [0.446, 6.17, 18.284], [0.862, 3.224, 23.894], [4.362, 8.476, 23.906], [8.597, 4.505, 14.263], [6.114, 4.639, 23.412], [2.554, 4.375, 21.226], [6.526, 9.509, 19.317], [7.689, 5.252, 18.136], [4.361, 3.224, 23.896], [9.999, 3.834, 19.441], [1.255, 0.322, 20.649], [6.114, 9.889, 23.422], [0.861, 4.59, 25.368], [7.859, 9.844, 25.383], [7.864, 4.591, 25.369], [2.612, 4.638, 23.413], [4.738, 4.771, 17.338], [5.043, 2.021, 17.837], [2.627, 9.421, 21.101], [7.859, 1.786, 25.424], [2.579, 2.834, 19.787], [7.859, 7.031, 25.427], [4.41, 8.726, 21.802], [6.11, 5.886, 24.998], [6.437, 3.759, 17.61], [4.359, 1.784, 25.427], [0.862, 8.478, 23.909], [0.413, 2.041, 19.99], [9.837, 1.861, 16.375], [2.612, 2.109, 23.611], [9.612, 7.363, 23.617], [7.861, 8.477, 23.907], [9.61, 9.89, 23.427], [9.642, 4.669, 21.269], [6.11, 7.363, 23.616], [2.611, 9.89, 23.424], [9.61, 5.885, 24.999], [9.61, 0.642, 25.008], [2.611, 5.886, 24.998], [0.806, 8.544, 21.789], [9.686, 9.889, 21.255], [0.861, 1.786, 25.423], [6.046, 9.801, 21.239], [6.111, 0.639, 25.005], [6.795, 6.284, 14.807], [0.46, 7.225, 19.951], [6.154, 3.346, 15.533], [3.978, 7.758, 14.366], [0.762, 3.243, 21.741], [2.735, 8.661, 16.663], [2.758, 0.727, 17.285], [9.61, 2.111, 23.613], [4.365, 9.842, 25.38], [9.126, 6.39, 20.504], [4.362, 4.59, 25.369], [7.832, 3.879, 21.719], [8.446, 0.737, 15.354], [9.794, 8.846, 19.562], [9.667, 4.809, 17.547], [9.612, 4.638, 23.411], [6.109, 2.11, 23.612], [7.86, 3.225, 23.894], [2.612, 7.364, 23.616], [4.36, 3.408, 21.745], [4.565, 2.047, 19.929], [2.611, 0.641, 25.006], [5.842, 1.205, 21.137], [0.861, 7.03, 25.428], [3.798, 5.481, 20.181], [2.688, 9.719, 14.851], [9.716, 9.053, 14.37], [6.032, 4.48, 13.811], [5.989, 3.534, 19.618], [2.284, 8.171, 19.6], [4.902, 9.608, 17.9], [1.221, 9.845, 17.751], [1.046, 5.728, 21.201], [7.877, 9.025, 21.731], [5.153, 7.538, 18.248], [9.63, 2.102, 12.96], [3.509, 6.279, 18.185], [3.935, 0.0, 19.815], [3.141, 2.72, 16.823], [6.443, 0.956, 15.143], [7.474, 7.292, 19.127], [6.402, 6.484, 20.698], [9.306, 1.229, 20.766], [6.215, 9.312, 15.385], [5.909, 8.251, 13.602], [3.723, 4.361, 13.808], [9.219, 6.259, 16.129], [9.702, 4.13, 12.559], [0.329, 3.576, 16.337], [2.686, 6.733, 13.098], [0.576, 0.078, 15.686], [0.054, 1.321, 18.121], [9.033, 7.038, 13.565], [1.226, 8.385, 13.962]]}, "run_times": ["melt and quench of 2 cells with the learned potential PET-MAD, 64 runs (174 atoms): 2,103 to 5,799 s each on 4 vCPUs (AMD EPYC, Intel Xeon).", "r²SCAN relaxation, 127 runs (174 atoms): 125 to 728 s each on 16 vCPUs (AMD EPYC, Intel Xeon).", "HSE06 single point, 4 runs (174 atoms): 515 to 901 s each on 16 vCPUs (AMD EPYC)."]}